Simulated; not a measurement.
{"formula": "SrTiTeO6", "space_group": "P312", "property": "band gap", "method": {"name": "HSE06, without phonons or spin–orbit coupling, but for the values that name the coupling", "program": "dft"}, "notes": ["The change that spin–orbit coupling makes to the gap is from HSE06 made self-consistent with it."], "values": {"band_gap_eV": 4.3, "gap_type": "indirect", "valence_top_at": "M", "conduction_bottom_at": "Γ", "least_direct_gap_eV": 4.49, "least_direct_gap_at": "Γ", "band_gap_with_spin_orbit_eV": 4.3, "least_direct_gap_with_spin_orbit_eV": 4.49}, "structure": {"cell": {"a": 5.198, "c": 5.355}, "sites": [["Sr", "1a", 0, 0, 0], ["Ti", "1d", "1/3", "2/3", 0.5], ["Te", "1f", "2/3", "1/3", 0.5], ["O", "6l", 0.3852, 0.006, 0.7019]], "relaxed_in": "r²SCAN", "starting_structure": "a calculated one, made by putting other elements into a structure from the Materials Project or the Crystallography Open Database and relaxing it with the learned potential PET-OMat"}, "ground_state": {"method": "r²SCAN", "program": "dft", "energy_above_hull_meV_per_atom": 0, "band_gap_eV": 3.09, "band_gap_with_spin_orbit_eV": 3.09, "magnetic_order": "none"}, "notes_on_the_results": {"on_the_method": {"known_error": "In our tests on 35 oxides of early transition metals to which it gave over 4 eV, HSE06's gap was always wider than the measured one, mostly an edge of absorption, by 1.0 eV on average."}}, "run_times": {"this_property": ["HSE06 single point, 2 runs (9 atoms): 8 s (48 k-points) and 9 s (4×4×4 k-mesh) on 16 vCPUs (AMD EPYC).", "HSE06+SOC single point (9 atoms, 48 k-points): 33 s on 16 vCPUs (AMD EPYC).", "Together these used 13 vCPU-minutes."]}}